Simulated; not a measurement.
{"formula": "HgIn2Te3Se", "space_group": "P1", "property": "relaxed structure and formation energy", "method": {"name": "r²SCAN+rVV10", "program": "dft"}, "notes": ["A learned potential took the relaxation's first steps, and DFT finished it. No distortion of lower symmetry was looked for, except any that an order of spins or orbitals brings, so the crystal may be unstable against one.", "The values with spin–orbit coupling rest on a further run, with no atom moved. All the others leave it out.", "The hull is built from a list of measured and predicted phases of these elements, in the same method. Most of those were relaxed by a learned potential and then loosely by DFT, which in a few left the potential's cell as it was.", "A label such as In1 counts that element's sites, in the structure's order.", "Our list of phases has no other structure of this formula, so none was compared.", "Without spin–orbit coupling, a narrow gap in r²SCAN+rVV10 of a compound of Sb, Te, Hg or Tl can be too wide as well as too narrow.", "With spin–orbit coupling a gap in r²SCAN+rVV10 is usually too narrow, so it needn't be nearer the real one than the gap without."], "structure": {"cell": {"a": 6.192, "b": 6.203, "c": 7.493, "alpha": 114.3, "beta": 113.67, "gamma": 90.72}, "sites": [["Hg", "1a", 0, 0, 0], ["In", "1a", 0.5104, 0.5114, 0.9947], ["In", "1a", 0.7462, 0.2691, 0.5093], ["Te", "1a", 0.1392, 0.0955, 0.7192], ["Te", "1a", 0.367, 0.8621, 0.2797], ["Te", "1a", 0.9181, 0.4259, 0.2796], ["Se", "1a", 0.6017, 0.6343, 0.7335]], "relaxed_in": "r²SCAN+rVV10", "before_relaxation": {"source": "a calculated one from the Open Quantum Materials Database", "space_group": "P1", "cell": {"a": 6.28, "b": 6.291, "c": 7.603, "alpha": 114.37, "beta": 113.34, "gamma": 90.88}, "sites": [["Hg", "1a", 0, 0, 0], ["In", "1a", 0.5103, 0.5104, 0.9958], ["In", "1a", 0.7498, 0.2679, 0.5095], ["Te", "1a", 0.1402, 0.0943, 0.7175], ["Te", "1a", 0.3671, 0.8639, 0.2799], ["Te", "1a", 0.9188, 0.4282, 0.2794], ["Se", "1a", 0.6045, 0.6314, 0.7348]]}}, "values": {"formation_energy_eV_per_atom": -0.419, "energy_above_hull_meV_per_atom": 8, "cohesive_energy_eV_per_atom": 2.74, "band_gap_eV": 0.91, "gap_is_direct": true, "least_direct_gap_eV": 0.91, "density_g_per_cm3": 6.31, "volume_Å3_per_atom": 33.53, "magnetic_order": "none", "formation_energy_with_spin_orbit_eV_per_atom": -0.422, "band_gap_with_spin_orbit_eV": 0.7, "least_direct_gap_with_spin_orbit_eV": 0.7, "dimensions_of_bonding": 3, "is_polar": true, "nearest_neighbours_Å": {"In–Se": 2.61, "Hg–Se": 2.72, "In–Te": 2.8}, "neighbours": {"Hg": "1 Se at 2.72 Å and 3 Te (1 at 2.82 and 2 at 2.83 Å) [HgSeTe₃ tetrahedron, angles 105 to 114°]", "In1 and In2": "1 Se at 2.61 to 2.62 Å and 3 Te at 2.80 to 2.82 Å [InSeTe₃ tetrahedron, angles 101 to 121°]", "Te1, Te2 and Te3": "2 In at 2.80 to 2.82 Å and 1 Hg at 2.82 to 2.83 Å", "Se": "2 In at 2.61 and 2.62 Å and 1 Hg at 2.72 Å"}, "lowest_mixture_of_other_formulas": [{"formula": "HgIn2Te4", "space_group": "I-4", "share_of_atoms": 0.583, "formation_energy_eV_per_atom": -0.376, "structure_is_from": "the Materials Project"}, {"formula": "In2Se3", "space_group": "I4_1/amd", "share_of_atoms": 0.238, "formation_energy_eV_per_atom": -0.674, "structure_is_by_analogy": true}, {"formula": "Hg5In2Te8", "space_group": "I-4m2", "share_of_atoms": 0.179, "formation_energy_eV_per_atom": -0.266, "structure_is_from": "the Materials Project"}], "energy_above_that_mixture_meV_per_atom": 8}, "notes_on_the_results": {"notes": ["Through its 3 Te and 1 Se, Hg shares corners with 8 In. Through its 3 Te and 1 Se, each In shares corners with 4 Hg and 4 In (In–Se/Te–In 103 to 106°).", "The formation energy is relative to solid Hg, fcc In, trigonal Te and trigonal Se.", "No moments survive from a start with parallel spins.", "The band gap is direct, at Γ."], "on_the_method": {"known_error": "On compounds with a large volume per atom in our tests, it missed measured formation enthalpies by 0.06 eV per atom and volumes by 1.7% on average. Its competing phases and elements may have used any of our builds. Put on one zero, their energies agreed within 0.13 meV per atom in nine of ten, but about one magnetic run in fifty ended in another state."}}, "run_times": {"relaxation_and_ground_state": ["The learned potential PET-MAD, first guess at the structure, which DFT may not use (7 atoms): 9 s on 4 vCPUs (AMD EPYC).", "r²SCAN+rVV10 single point, 2 runs (7 atoms): 17 s (4×4×4 k-mesh) and 33 s (45 k-points, spin-polarised) on 4 vCPUs (Intel Xeon).", "r²SCAN+rVV10 single point, 2 runs (7 atoms): 16 s (6×6×6 k-mesh) and 16 s (180 k-points) on 16 vCPUs (Intel Xeon).", "r²SCAN+rVV10 relaxation (7 atoms, 96 k-points, 6 steps): 29 s on 16 vCPUs (Intel Xeon).", "r²SCAN+rVV10 single point with band energies (7 atoms, 100 k-points, bands at 340 k-points): 21 s on 16 vCPUs (Intel Xeon).", "r²SCAN+rVV10 single point with band energies (7 atoms, 100 k-points, bands at 7 k-points): 28 s on 4 vCPUs (Intel Xeon).", "r²SCAN+rVV10+SOC single point with band energies, 2 runs (7 atoms, 4×4×4 k-mesh): 28 s (with a search for the band edges over many further k-points) and 34 s (bands at 12 k-points) on 16 vCPUs (Intel Xeon).", "Together these used 44 vCPU-minutes."]}}